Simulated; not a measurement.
{"formula": "Cu4VCl6F", "space_group": "Cm", "property": "orbital make-up of the electronic states", "method": {"name": "r²SCAN+U (U = 1 eV on V), with Löwdin's projections of the states", "program": "our DFT code", "known_error": "In our tests on eleven compounds of Cr to Ni, VASP's U, which acts on other orbitals than our DFT code's, gave the d states 1 to 9 points more of the valence edge, in one made the lowest empty state another band's, and moved the d states' centre up by up to 0.4 eV and the anion's p down by up to 0.6 in the five where those were compared, while another choice of orbitals often changes a share by 10 to 60% of itself."}, "notes": ["Our DFT code projects the states on free atoms' orbitals, made orthogonal by Löwdin's method, and our own script averages over energy, so counts and shares are approximate.", "A shell's centre is the mean energy of the middle 80% of its filled states, over all its element's atoms, and its marks are the means around their 10% and 90% points. Its count includes its share of the bonds, so a formally empty shell has one too.", "What a shell has below the lowest energy that is counted, as in the 2s bands of N, O and F, is left out, so its count can be short.", "Energies are from the Fermi level, and states are counted down to −12 eV. A shell may have gaps between its marks, so its centre is a mean and needn't be a level. Weight in a distant band can pull a mark far out, and the centre too.", "The U lowers the filled states of the shell that it acts on and raises the empty ones, so these figures depend on its size.", "Densities of states are of both spins, and are converged to about 5%, except beside narrow peaks and in dips. Those at the Fermi level are averaged over about 0.1 eV, so beside a steep edge they take in its tail.", "The rest of the states lies in shells that aren't named, such as most elements' outer s, or in no orbital, as between the atoms. Most metals' empty p shells aren't projected on, so their neighbours' counts and shares take in part of that weight.", "The remaining notes are on the crystal's structure and ground state.", "r²SCAN binds monovalent Cu in halides too weakly against divalent Cu and the metal, by 0.3 to 0.5 eV for each Cu atom in our tests against measurement. So it makes the real CuCl, CuBr and CuI unstable, and halides with less Cu too stable.", "r²SCAN+U can choose the wrong magnetic order, or give one to a crystal that really has none.", "With a U, an order of the d orbitals can distort a crystal far more than it really does."], "caution": "The crystal's structure or ground state is in some doubt; see the notes after the results.", "structure": {"cell": {"a": 11.949, "b": 7.324, "c": 12.101, "beta": 106.68}, "sites": [["Cu", "2a", 0, 0, 0], ["Cu", "2a", 0.2447, 0, 0.2134], ["Cu", "2a", 0.4969, 0, 0.4992], ["Cu", "2a", 0.7429, 0, 0.7145], ["Cu", "4b", 0.0132, 0.2535, 0.752], ["Cu", "4b", 0.016, 0.2479, 0.2514], ["V", "2a", 0.1926, 0, 0.5563], ["V", "2a", 0.6954, 0, 0.0561], ["Cl", "2a", 0.1097, 0, 0.719], ["Cl", "2a", 0.2984, 0, 0.412], ["Cl", "2a", 0.6125, 0, 0.2188], ["Cl", "2a", 0.8011, 0, 0.9122], ["Cl", "4b", 0.0517, 0.2259, 0.4477], ["Cl", "4b", 0.0544, 0.2739, 0.9479], ["Cl", "4b", 0.3217, 0.2519, 0.6506], ["Cl", "4b", 0.3238, 0.2482, 0.1511], ["F", "2a", 0.065, 0, 0.1834], ["F", "2a", 0.5639, 0, 0.6837]], "relaxed_in": "r²SCAN+U (U = 1 eV on V)", "starting_structure": "a calculated one, made by putting other elements into a structure from the Materials Project or the Crystallography Open Database and relaxing it with the learned potential PET-OMat"}, "values": {"filled_shells": {"Cu 3d": {"electrons_per_atom": 9.7, "centre_eV": -0.97, "lower_mark_eV": -2.9, "upper_mark_eV": -0.3}, "V 3d": {"electrons_per_atom": 3.5, "centre_eV": -1.63, "lower_mark_eV": -5.0, "upper_mark_eV": -0.3}, "Cl 3p": {"electrons_per_atom": 5.6, "centre_eV": -4.39, "lower_mark_eV": -5.8, "upper_mark_eV": -1.8}, "F 2p": {"electrons_per_atom": 5.7, "centre_eV": -6.02, "lower_mark_eV": -6.4, "upper_mark_eV": -3.5}}, "mean_states_per_eV_per_atom_in_ranges_from_the_fermi_level": {"−1.5 to 0 eV": 2.33, "−0.3 to 0 eV": 1.23, "0 to 0.3 eV": 0.28, "0 to 1.5 eV": 0.055}, "shares_at_the_fermi_level_percent": {"Cu 3d": 61, "Cl 3p": 18, "V 3d": 17, "F 2p": 2, "the rest": 2}}, "ground_state": {"method": "r²SCAN+U", "program": "our DFT code", "energy_above_hull_meV_per_atom": 130, "magnetic_order": "antiferromagnetic"}, "notes_on_the_results": {"notes": ["Within 1.5 eV of the Fermi level the density of states, per eV and atom and averaged over about 0.1 eV, is highest (3.28) at −1.25 eV. It stays above half of that from −1.43 to −0.33 eV. Within 1.5 eV of the Fermi level it is lowest (0.000) at +1.10 eV.", "The remaining notes are on the crystal's structure and ground state.", "The crystal's relaxation began in space group F-43m with 12 atoms in the primitive cell, and didn't keep that symmetry.", "Against the structure on which the magnetic orders were first compared, the lowest one's relaxation strains the crystal by up to 5.1% and shifts atoms by up to 0.60 Å.", "The electrons with a U may settle in several states, and this is the lowest that a search found in this cell.", "The ground state's Fermi level lies about 0.1 eV below a gap of about 1.9 eV, with 4 holes between them for every 48 atoms.", "The crystal comes out as a metal with its U, which suits insulators: a U favours moments, and an order of charges or orbitals that would open a gap can be missed."]}, "run_times": {"this_property": ["Our DFT code, r²SCAN+U single point with density of states (48 atoms, 6×6×6 k-mesh, 11×11×11 k-mesh for the density of states, spin-polarised): 45 min on 32 vCPUs (Intel Xeon)."]}}